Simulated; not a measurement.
{"material": "amorphous Si₀.₈Ta₀.₂O₁.₈N₀.₂ on 4H-SiC", "family": "amorphous insulators on GaN and silicon carbide", "design": {"channel": "4H-SiC", "host": "Si", "guest": "Ta", "share": 0.2, "nitrogen": 0.1}, "what": "one periodic stack of amorphous Si₀.₈Ta₀.₂O₁.₈N₀.₂ and 4H-SiC(0001), with two interfaces", "formula": "Ta7C120H24N9O72Si148", "method": "Quenched from the melt with the learned potential PET-MAD, and partly relaxed in r²SCAN with the channel's inner planes held. The barriers use this stack's line-up, HSE06 edges for the channel, and dielectric-dependent PBE0 edges for the vibrating glass. The channel is two mirrored halves, whose backs are capped with hydrogen and face each other across a gap.", "check_against_measurements": {"summary": "Barriers for holes were compared with 18 photoemission values from three groups, mostly of simple oxides on GaN. A change of insulator within one group's values was 0.63 eV off, against 1.03 eV for predicting no change, but among the metal oxides alone it was hardly better than predicting no change. Barriers for electrons failed the same check (1.6 eV off, no better than no change), and oxynitrides, the interface's own dipole and the other properties are unchecked.", "properties": {"barrier for holes": {"bar": "missed, with an error in a change of 0.63 eV, where 0.5 was allowed and predicting no change gives 1.03", "least_change_taken_as_resolved": "0.65 eV"}}, "failed": {"barrier for electrons": "an error in a change of 1.63 eV, against a bar of 0.50 and 1.60 for predicting no change"}}, "known_limit": "Against 12 measured cases on GaN and SiC, ten of this method's conduction edges were within about 0.8 eV, as often high as low. MgO's was about 3 eV too low, and that of an oxide of Al and Ti 1.5 eV too high. So a change in the barrier for electrons between insulators was no better than predicting none.", "caveats": ["By our own rule, a cell is partly crystallised if its cations' strongest Bragg peak is over half a perfect crystal's. Glassy ones have 0.15 to 0.4 of it, and some lie between.", "The hybrid's gaps of these glasses can miss those of real films by about 2 eV either way. Silica's is 9.9 eV against a measured 8.9 (Afanas'ev and Stesmans, 2000), and MgO's barriers on GaN are 2.3 eV for holes and 0.1 for electrons, against a measured 1.2 and 2.8 (Supardan and colleagues, 2019)."], "against_photoemission": "This very pair wasn't compared. In the check's SiO₂ on 4H-SiC, the insulator's conduction edge over the channel's valence edge is 0.13 eV above one group's measured value, and the barrier for holes is 0.88 eV above one group's measured value. Nitrogen moves the valence edge, and this design may miss by another amount.", "quench_ps": 13.8, "partly_crystallised": false, "strongest_bragg_peak_of_the_cations": 0.223, "barriers_ev": {"electrons": 2.954, "holes": 1.324}, "r2scan_gap_at_one_k_point_ev": 0.09, "largest_force_left_ev_angstrom": 0.04, "structure_from_learned_potential": {"lattice_angstrom": [[9.228, 5.328, 0.0], [-9.228, 5.328, 0.0], [0.0, 0.0, 46.619]], "sites_fractional": [["Si", 0.0001, 0.4998, 0.5872], ["Si", 0.1674, 0.8374, 0.5889], ["Si", 0.0012, 0.0015, 0.5882], ["Si", 0.1658, 0.3362, 0.5882], ["Si", 0.3309, 0.6663, 0.5886], ["Si", 0.3321, 0.1663, 0.5877], ["Si", 0.5, 0.5019, 0.5877], ["Si", 0.6679, 0.8345, 0.5869], ["Si", 0.5046, 0.0027, 0.5892], ["Si", 0.6617, 0.3272, 0.5909], ["Si", 0.8344, 0.6646, 0.5881], ["Si", 0.8324, 0.1685, 0.5863], ["C", 0.1667, 0.6703, 0.5749], ["C", 0.3353, 0.0006, 0.575], ["C", 0.1662, 0.1692, 0.5747], ["C", 0.3334, 0.5014, 0.5745], ["C", 0.499, 0.8326, 0.5754], ["C", 0.4995, 0.3339, 0.5757], ["C", 0.6688, 0.667, 0.5745], ["C", 0.8347, 0.0005, 0.5746], ["C", 0.6657, 0.1677, 0.5738], ["C", 0.8304, 0.4964, 0.5758], ["C", 0.9994, 0.8331, 0.5748], ["C", 0.0007, 0.3344, 0.5736], ["Si", 0.1669, 0.6679, 0.5341], ["Si", 0.3339, 0.9999, 0.5342], ["Si", 0.1665, 0.1674, 0.534], ["Si", 0.3332, 0.5002, 0.5339], ["Si", 0.4993, 0.8331, 0.5342], ["Si", 0.5, 0.3331, 0.5344], ["Si", 0.6672, 0.6667, 0.5338], ["Si", 0.8338, 1.0, 0.5338], ["Si", 0.666, 0.1673, 0.5339], ["Si", 0.8323, 0.4987, 0.5344], ["Si", 0.9998, 0.8331, 0.5341], ["Si", 0.0002, 0.3336, 0.5335], ["C", 0.1667, 0.5, 0.5204], ["C", 0.3333, 0.8333, 0.5204], ["C", 0.1667, 1.0, 0.5204], ["C", 0.3333, 0.3333, 0.5204], ["C", 0.5, 0.6667, 0.5204], ["C", 0.5, 0.1667, 0.5204], ["C", 0.6667, 0.5, 0.5204], ["C", 0.8333, 0.8333, 0.5204], ["C", 0.6667, 1.0, 0.5204], ["C", 0.8333, 0.3333, 0.5204], ["C", 0.0, 0.6667, 0.5204], ["C", 0.0, 0.1667, 0.5204], ["Si", 0.1667, 0.5, 0.4798], ["Si", 0.3333, 0.8333, 0.4798], ["Si", 0.1667, 1.0, 0.4798], ["Si", 0.3333, 0.3333, 0.4798], ["Si", 0.5, 0.6667, 0.4798], ["Si", 0.5, 0.1667, 0.4798], ["Si", 0.6667, 0.5, 0.4798], ["Si", 0.8333, 0.8333, 0.4798], ["Si", 0.6667, 1.0, 0.4798], ["Si", 0.8333, 0.3333, 0.4798], ["Si", 0.0, 0.6667, 0.4798], ["Si", 0.0, 0.1667, 0.4798], ["C", 0.1667, 0.6667, 0.4663], ["C", 0.3333, 0.0, 0.4663], ["C", 0.1667, 0.1667, 0.4663], ["C", 0.3333, 0.5, 0.4663], ["C", 0.5, 0.8333, 0.4663], ["C", 0.5, 0.3333, 0.4663], ["C", 0.6667, 0.6667, 0.4663], ["C", 0.8333, 0.0, 0.4663], ["C", 0.6667, 0.1667, 0.4663], ["C", 0.8333, 0.5, 0.4663], ["C", 0.0, 0.8333, 0.4663], ["C", 0.0, 0.3333, 0.4663], ["Si", 0.1667, 0.6667, 0.4258], ["Si", 0.3333, 0.0, 0.4258], ["Si", 0.1667, 0.1667, 0.4258], ["Si", 0.3333, 0.5, 0.4258], ["Si", 0.5, 0.8333, 0.4258], ["Si", 0.5, 0.3333, 0.4258], ["Si", 0.6667, 0.6667, 0.4258], ["Si", 0.8333, 0.0, 0.4258], ["Si", 0.6667, 0.1667, 0.4258], ["Si", 0.8333, 0.5, 0.4258], ["Si", 0.0, 0.8333, 0.4258], ["Si", 0.0, 0.3333, 0.4258], ["C", 1.0, 0.5, 0.4124], ["C", 0.1667, 0.8333, 0.4124], ["C", 0.0, 0.0, 0.4124], ["C", 0.1667, 0.3333, 0.4124], ["C", 0.3333, 0.6667, 0.4124], ["C", 0.3333, 0.1667, 0.4124], ["C", 0.5, 0.5, 0.4124], ["C", 0.6667, 0.8333, 0.4124], ["C", 0.5, 1.0, 0.4124], ["C", 0.6667, 0.3333, 0.4124], ["C", 0.8333, 0.6667, 0.4124], ["C", 0.8333, 0.1667, 0.4124], ["Si", 1.0, 0.5, 0.3718], ["Si", 0.1667, 0.8333, 0.3718], ["Si", 0.0, 0.0, 0.3718], ["Si", 0.1667, 0.3333, 0.3718], ["Si", 0.3333, 0.6667, 0.3718], ["Si", 0.3333, 0.1667, 0.3718], ["Si", 0.5, 0.5, 0.3718], ["Si", 0.6667, 0.8333, 0.3718], ["Si", 0.5, 1.0, 0.3718], ["Si", 0.6667, 0.3333, 0.3718], ["Si", 0.8333, 0.6667, 0.3718], ["Si", 0.8333, 0.1667, 0.3718], ["C", 0.1667, 0.6667, 0.3583], ["C", 0.3333, 0.0, 0.3583], ["C", 0.1667, 0.1667, 0.3583], ["C", 0.3333, 0.5, 0.3583], ["C", 0.5, 0.8333, 0.3583], ["C", 0.5, 0.3333, 0.3583], ["C", 0.6667, 0.6667, 0.3583], ["C", 0.8333, 0.0, 0.3583], ["C", 0.6667, 0.1667, 0.3583], ["C", 0.8333, 0.5, 0.3583], ["C", 0.0, 0.8333, 0.3583], ["C", 0.0, 0.3333, 0.3583], ["H", 0.1667, 0.6667, 0.3353], ["H", 0.3333, 0.0, 0.3353], ["H", 0.1667, 0.1667, 0.3353], ["H", 0.3333, 0.5, 0.3353], ["H", 0.5, 0.8333, 0.3353], ["H", 0.5, 0.3333, 0.3353], ["H", 0.6667, 0.6667, 0.3353], ["H", 0.8333, 0.0, 0.3353], ["H", 0.6667, 0.1667, 0.3353], ["H", 0.8333, 0.5, 0.3353], ["H", 0.0, 0.8333, 0.3353], ["H", 0.0, 0.3333, 0.3353], ["Si", 0.0003, 0.5063, 0.0059], ["Si", 0.1642, 0.8389, 0.0014], ["Si", 0.0007, 0.0092, 0.0002], ["Si", 0.1709, 0.3403, 0.0002], ["Si", 0.3356, 0.6762, 0.9988], ["Si", 0.3327, 0.169, 0.0007], ["Si", 0.5025, 0.5057, 0.9991], ["Si", 0.6702, 0.8398, 0.0016], ["Si", 0.4966, 0.0018, 0.0005], ["Si", 0.6694, 0.3361, 0.0001], ["Si", 0.8391, 0.6819, 0.0017], ["Si", 0.8291, 0.1645, 0.9998], ["C", 0.1677, 0.671, 0.0139], ["C", 0.3323, 0.0033, 0.0142], ["C", 0.1682, 0.1734, 0.0138], ["C", 0.335, 0.5077, 0.0121], ["C", 0.5008, 0.8371, 0.0136], ["C", 0.5018, 0.3368, 0.0124], ["C", 0.6673, 0.6704, 0.0136], ["C", 0.8357, 0.0054, 0.015], ["C", 0.6657, 0.1684, 0.0131], ["C", 0.8337, 0.5072, 0.0133], ["C", 0.0036, 0.8446, 0.015], ["C", 0.9991, 0.3364, 0.0117], ["Si", 0.1671, 0.6674, 0.0549], ["Si", 0.3331, 0.0008, 0.0544], ["Si", 0.1668, 0.1674, 0.0542], ["Si", 0.3342, 0.5017, 0.0536], ["Si", 0.5001, 0.8338, 0.0541], ["Si", 0.5001, 0.3337, 0.0537], ["Si", 0.6664, 0.6672, 0.0542], ["Si", 0.8338, 0.0007, 0.0547], ["Si", 0.6658, 0.166, 0.054], ["Si", 0.8332, 0.5012, 0.0547], ["Si", 0.0009, 0.8362, 0.0548], ["Si", 0.9998, 0.3332, 0.0543], ["C", 0.1667, 0.5, 0.0674], ["C", 0.3333, 0.8333, 0.0674], ["C", 0.1667, 1.0, 0.0674], ["C", 0.3333, 0.3333, 0.0674], ["C", 0.5, 0.6667, 0.0674], ["C", 0.5, 0.1667, 0.0674], ["C", 0.6667, 0.5, 0.0674], ["C", 0.8333, 0.8333, 0.0674], ["C", 0.6667, 1.0, 0.0674], ["C", 0.8333, 0.3333, 0.0674], ["C", 0.0, 0.6667, 0.0674], ["C", 0.0, 0.1667, 0.0674], ["Si", 0.1667, 0.5, 0.108], ["Si", 0.3333, 0.8333, 0.108], ["Si", 0.1667, 1.0, 0.108], ["Si", 0.3333, 0.3333, 0.108], ["Si", 0.5, 0.6667, 0.108], ["Si", 0.5, 0.1667, 0.108], ["Si", 0.6667, 0.5, 0.108], ["Si", 0.8333, 0.8333, 0.108], ["Si", 0.6667, 1.0, 0.108], ["Si", 0.8333, 0.3333, 0.108], ["Si", 0.0, 0.6667, 0.108], ["Si", 0.0, 0.1667, 0.108], ["C", 0.1667, 0.6667, 0.1215], ["C", 0.3333, 0.0, 0.1215], ["C", 0.1667, 0.1667, 0.1215], ["C", 0.3333, 0.5, 0.1215], ["C", 0.5, 0.8333, 0.1215], ["C", 0.5, 0.3333, 0.1215], ["C", 0.6667, 0.6667, 0.1215], ["C", 0.8333, 0.0, 0.1215], ["C", 0.6667, 0.1667, 0.1215], ["C", 0.8333, 0.5, 0.1215], ["C", 0.0, 0.8333, 0.1215], ["C", 0.0, 0.3333, 0.1215], ["Si", 0.1667, 0.6667, 0.162], ["Si", 0.3333, 0.0, 0.162], ["Si", 0.1667, 0.1667, 0.162], ["Si", 0.3333, 0.5, 0.162], ["Si", 0.5, 0.8333, 0.162], ["Si", 0.5, 0.3333, 0.162], ["Si", 0.6667, 0.6667, 0.162], ["Si", 0.8333, 0.0, 0.162], ["Si", 0.6667, 0.1667, 0.162], ["Si", 0.8333, 0.5, 0.162], ["Si", 0.0, 0.8333, 0.162], ["Si", 0.0, 0.3333, 0.162], ["C", 1.0, 0.5, 0.1754], ["C", 0.1667, 0.8333, 0.1754], ["C", 0.0, 0.0, 0.1754], ["C", 0.1667, 0.3333, 0.1754], ["C", 0.3333, 0.6667, 0.1754], ["C", 0.3333, 0.1667, 0.1754], ["C", 0.5, 0.5, 0.1754], ["C", 0.6667, 0.8333, 0.1754], ["C", 0.5, 1.0, 0.1754], ["C", 0.6667, 0.3333, 0.1754], ["C", 0.8333, 0.6667, 0.1754], ["C", 0.8333, 0.1667, 0.1754], ["Si", 1.0, 0.5, 0.216], ["Si", 0.1667, 0.8333, 0.216], ["Si", 0.0, 0.0, 0.216], ["Si", 0.1667, 0.3333, 0.216], ["Si", 0.3333, 0.6667, 0.216], ["Si", 0.3333, 0.1667, 0.216], ["Si", 0.5, 0.5, 0.216], ["Si", 0.6667, 0.8333, 0.216], ["Si", 0.5, 1.0, 0.216], ["Si", 0.6667, 0.3333, 0.216], ["Si", 0.8333, 0.6667, 0.216], ["Si", 0.8333, 0.1667, 0.216], ["C", 0.1667, 0.6667, 0.2296], ["C", 0.3333, 0.0, 0.2296], ["C", 0.1667, 0.1667, 0.2296], ["C", 0.3333, 0.5, 0.2296], ["C", 0.5, 0.8333, 0.2296], ["C", 0.5, 0.3333, 0.2296], ["C", 0.6667, 0.6667, 0.2296], ["C", 0.8333, 0.0, 0.2296], ["C", 0.6667, 0.1667, 0.2296], ["C", 0.8333, 0.5, 0.2296], ["C", 0.0, 0.8333, 0.2296], ["C", 0.0, 0.3333, 0.2296], ["H", 0.1667, 0.6667, 0.2525], ["H", 0.3333, 0.0, 0.2525], ["H", 0.1667, 0.1667, 0.2525], ["H", 0.3333, 0.5, 0.2525], ["H", 0.5, 0.8333, 0.2525], ["H", 0.5, 0.3333, 0.2525], ["H", 0.6667, 0.6667, 0.2525], ["H", 0.8333, 0.0, 0.2525], ["H", 0.6667, 0.1667, 0.2525], ["H", 0.8333, 0.5, 0.2525], ["H", 0.0, 0.8333, 0.2525], ["H", 0.0, 0.3333, 0.2525], ["O", 0.9788, 0.3944, 0.7136], ["O", 0.5261, 0.009, 0.6237], ["O", 0.2205, 0.4784, 0.7717], ["Si", 0.0291, 0.4322, 0.8492], ["N", 0.1404, 0.9975, 0.8004], ["O", 0.8699, 0.7196, 0.968], ["O", 0.9452, 0.5831, 0.6723], ["O", 0.3162, 0.8768, 0.9175], ["Si", 0.4287, 0.5386, 0.8462], ["O", 0.6888, 0.0557, 0.8061], ["Si", 0.5563, 0.5322, 0.9309], ["O", 0.7895, 0.9785, 0.9167], ["Si", 0.3236, 0.848, 0.9506], ["O", 0.8578, 0.3569, 0.8578], ["Si", 0.5776, 0.329, 0.6581], ["O", 0.95, 0.5517, 0.9479], ["Si", 0.4069, 0.9683, 0.8884], ["O", 0.1558, 0.2017, 0.905], ["O", 0.3142, 0.1626, 0.9652], ["Si", 0.5443, 0.9571, 0.7881], ["O", 0.3064, 0.6445, 0.624], ["N", 0.4768, 0.7845, 0.7895], ["O", 0.8719, 0.5773, 0.8852], ["O", 0.0758, 0.6724, 0.7192], ["O", 0.8302, 0.658, 0.6242], ["O", 0.3294, 0.705, 0.9642], ["Si", 0.168, 0.0087, 0.6369], ["O", 0.2435, 0.8817, 0.7593], ["O", 0.7111, 0.5371, 0.9311], ["O", 0.8656, 0.2084, 0.6727], ["O", 0.2899, 0.5264, 0.8294], ["O", 0.7976, 0.7804, 0.8822], ["Ta", 0.6253, 0.6779, 0.6483], ["Si", 0.9264, 0.7476, 0.8846], ["Si", 0.7783, 0.977, 0.8184], ["O", 0.5074, 0.6842, 0.6752], ["O", 0.1641, 0.7665, 0.8123], ["O", 0.7314, 0.9424, 0.852], ["Si", 0.18, 0.2627, 0.8705], ["O", 0.0032, 0.8009, 0.9169], ["Ta", 0.3736, 0.5217, 0.7454], ["O", 0.3443, 0.1059, 0.7248], ["O", 0.6678, 0.8267, 0.6224], ["O", 0.6914, 0.3367, 0.9658], ["Si", 0.1325, 0.8551, 0.7867], ["Si", 0.1853, 0.4192, 0.804], ["O", 0.6173, 0.2291, 0.6782], ["Si", 0.8308, 0.7973, 0.7078], ["O", 0.4729, 0.9473, 0.7232], ["Si", 0.1045, 0.1095, 0.816], ["O", 0.3445, 0.3566, 0.7245], ["N", 0.3656, 0.3705, 0.8653], ["Si", 0.1593, 0.5014, 0.6367], ["Si", 0.0397, 0.5467, 0.6954], ["O", 0.1234, 0.1194, 0.8519], ["N", 0.6481, 0.3026, 0.6274], ["Si", 0.8186, 0.9988, 0.9495], ["O", 0.1644, 0.3596, 0.6236], ["Si", 0.842, 0.6322, 0.6587], ["Ta", 0.6491, 0.8372, 0.8861], ["O", 0.4661, 0.9846, 0.9659], ["Ta", 0.1736, 0.1821, 0.9438], ["O", 0.6058, 0.9653, 0.6731], ["Si", 0.5772, 0.6993, 0.7937], ["Si", 0.7787, 0.4357, 0.9383], ["N", 0.5418, 0.5906, 0.765], ["O", 0.0925, 0.3499, 0.8694], ["O", 0.6176, 0.372, 0.8707], ["O", 0.509, 0.5186, 0.623], ["O", 0.6934, 0.859, 0.9672], ["O", 0.0496, 0.8148, 0.8605], ["N", 0.8154, 0.7682, 0.6716], ["O", 0.4876, 0.6754, 0.8681], ["O", 0.3168, 0.8812, 0.8605], ["Si", 0.4583, 0.3019, 0.8846], ["O", 0.7197, 0.8554, 0.7178], ["O", 0.18, 0.0302, 0.671], ["O", 0.4195, 0.297, 0.6713], ["O", 0.107, 0.2258, 0.6948], ["O", 0.9982, 0.8885, 0.7209], ["O", 0.0192, 0.5026, 0.6221], ["O", 0.164, 0.8607, 0.6245], ["O", 0.9848, 0.7331, 0.7696], ["O", 0.9436, 0.0918, 0.814], ["O", 0.4998, 0.5079, 0.9646], ["O", 0.5499, 0.5883, 0.8216], ["O", 0.7671, 0.3353, 0.9117], ["O", 0.5018, 0.0629, 0.7712], ["Si", 0.7776, 0.4073, 0.8797], ["Si", 0.9975, 0.7279, 0.947], ["N", 0.1613, 0.8256, 0.9648], ["O", 0.4516, 0.3666, 0.9172], ["O", 0.3112, 0.1478, 0.6227], ["O", 0.1094, 0.6026, 0.8577], ["O", 0.8237, 0.1427, 0.9651], ["Si", 0.3862, 0.0032, 0.7437], ["Si", 0.9789, 0.7334, 0.7353], ["Si", 0.0192, 0.3105, 0.6877], ["O", 0.7422, 0.8311, 0.8009], ["O", 0.1771, 0.3356, 0.9645], ["O", 0.5517, 0.9563, 0.8914], ["O", 0.0319, 0.3981, 0.8155], ["N", 0.1327, 0.487, 0.6728], ["N", 0.9952, 0.0317, 0.962], ["Si", 0.1604, 0.7667, 0.8466], ["O", 0.5706, 0.6767, 0.9187], ["O", 0.4105, 0.1286, 0.89], ["O", 0.8081, 0.648, 0.7238], ["O", 0.0227, 0.0042, 0.6234], ["Ta", 0.5446, 0.8395, 0.7041], ["Ta", 0.2737, 0.1951, 0.6982], ["Ta", 0.687, 0.1407, 0.65], ["O", 0.3865, 0.671, 0.7216], ["O", 0.8254, 0.1665, 0.6207], ["O", 0.2047, 0.2792, 0.8057], ["O", 0.6691, 0.5063, 0.6651]]}, "structure_after_r2scan": {"lattice_angstrom": [[9.228, 5.328, 0.0], [-9.228, 5.328, 0.0], [0.0, 0.0, 46.619]], "sites_fractional": [["Si", 0.0, 0.4971, 0.5868], ["Si", 0.1671, 0.835, 0.5884], ["Si", 0.0008, 0.9989, 0.588], ["Si", 0.1651, 0.3327, 0.5874], ["Si", 0.3295, 0.6625, 0.5885], ["Si", 0.3311, 0.1637, 0.5874], ["Si", 0.4996, 0.4997, 0.5874], ["Si", 0.6674, 0.8316, 0.587], ["Si", 0.5041, 0.9995, 0.5888], ["Si", 0.6608, 0.3236, 0.5905], ["Si", 0.8346, 0.6619, 0.5879], ["Si", 0.8315, 0.1663, 0.586], ["C", 0.1663, 0.6681, 0.5746], ["C", 0.3355, 0.9986, 0.5747], ["C", 0.1655, 0.1664, 0.5743], ["C", 0.3332, 0.4989, 0.5742], ["C", 0.4982, 0.8293, 0.5753], ["C", 0.4987, 0.3318, 0.5755], ["C", 0.6689, 0.665, 0.5743], ["C", 0.8341, 0.9983, 0.5746], ["C", 0.6649, 0.1649, 0.5734], ["C", 0.8304, 0.4941, 0.5756], ["C", 0.9986, 0.8307, 0.5746], ["C", 0.9997, 0.3317, 0.5732], ["Si", 0.1669, 0.6676, 0.5341], ["Si", 0.3341, 0.9996, 0.5342], ["Si", 0.1663, 0.167, 0.5339], ["Si", 0.3333, 0.4998, 0.5339], ["Si", 0.4991, 0.8324, 0.5343], ["Si", 0.4998, 0.3327, 0.5345], ["Si", 0.6673, 0.6664, 0.5339], ["Si", 0.8337, 0.9995, 0.5339], ["Si", 0.6659, 0.1667, 0.5338], ["Si", 0.8323, 0.4982, 0.5345], ["Si", 0.9996, 0.8326, 0.5341], ["Si", 0.9999, 0.333, 0.5335], ["C", 0.1667, 0.5, 0.5204], ["C", 0.3333, 0.8333, 0.5204], ["C", 0.1667, 1.0, 0.5204], ["C", 0.3333, 0.3333, 0.5204], ["C", 0.5, 0.6667, 0.5204], ["C", 0.5, 0.1667, 0.5204], ["C", 0.6667, 0.5, 0.5204], ["C", 0.8333, 0.8333, 0.5204], ["C", 0.6667, 1.0, 0.5204], ["C", 0.8333, 0.3333, 0.5204], ["C", 0.0, 0.6667, 0.5204], ["C", 0.0, 0.1667, 0.5204], ["Si", 0.1667, 0.5, 0.4798], ["Si", 0.3333, 0.8333, 0.4798], ["Si", 0.1667, 1.0, 0.4798], ["Si", 0.3333, 0.3333, 0.4798], ["Si", 0.5, 0.6667, 0.4798], ["Si", 0.5, 0.1667, 0.4798], ["Si", 0.6667, 0.5, 0.4798], ["Si", 0.8333, 0.8333, 0.4798], ["Si", 0.6667, 1.0, 0.4798], ["Si", 0.8333, 0.3333, 0.4798], ["Si", 0.0, 0.6667, 0.4798], ["Si", 0.0, 0.1667, 0.4798], ["C", 0.1667, 0.6667, 0.4663], ["C", 0.3333, 0.0, 0.4663], ["C", 0.1667, 0.1667, 0.4663], ["C", 0.3333, 0.5, 0.4663], ["C", 0.5, 0.8333, 0.4663], ["C", 0.5, 0.3333, 0.4663], ["C", 0.6667, 0.6667, 0.4663], ["C", 0.8333, 0.0, 0.4663], ["C", 0.6667, 0.1667, 0.4663], ["C", 0.8333, 0.5, 0.4663], ["C", 0.0, 0.8333, 0.4663], ["C", 0.0, 0.3333, 0.4663], ["Si", 0.1667, 0.6667, 0.4258], ["Si", 0.3333, 0.0, 0.4258], ["Si", 0.1667, 0.1667, 0.4258], ["Si", 0.3333, 0.5, 0.4258], ["Si", 0.5, 0.8333, 0.4258], ["Si", 0.5, 0.3333, 0.4258], ["Si", 0.6667, 0.6667, 0.4258], ["Si", 0.8333, 0.0, 0.4258], ["Si", 0.6667, 0.1667, 0.4258], ["Si", 0.8333, 0.5, 0.4258], ["Si", 0.0, 0.8333, 0.4258], ["Si", 0.0, 0.3333, 0.4258], ["C", 1.0, 0.5, 0.4124], ["C", 0.1667, 0.8333, 0.4124], ["C", 0.0, 0.0, 0.4124], ["C", 0.1667, 0.3333, 0.4124], ["C", 0.3333, 0.6667, 0.4124], ["C", 0.3333, 0.1667, 0.4124], ["C", 0.5, 0.5, 0.4124], ["C", 0.6667, 0.8333, 0.4124], ["C", 0.5, 1.0, 0.4124], ["C", 0.6667, 0.3333, 0.4124], ["C", 0.8333, 0.6667, 0.4124], ["C", 0.8333, 0.1667, 0.4124], ["Si", 1.0, 0.5, 0.3718], ["Si", 0.1667, 0.8333, 0.3718], ["Si", 0.0, 0.0, 0.3718], ["Si", 0.1667, 0.3333, 0.3718], ["Si", 0.3333, 0.6667, 0.3718], ["Si", 0.3333, 0.1667, 0.3718], ["Si", 0.5, 0.5, 0.3718], ["Si", 0.6667, 0.8333, 0.3718], ["Si", 0.5, 1.0, 0.3718], ["Si", 0.6667, 0.3333, 0.3718], ["Si", 0.8333, 0.6667, 0.3718], ["Si", 0.8333, 0.1667, 0.3718], ["C", 0.1667, 0.6667, 0.3583], ["C", 0.3333, 0.0, 0.3583], ["C", 0.1667, 0.1667, 0.3583], ["C", 0.3333, 0.5, 0.3583], ["C", 0.5, 0.8333, 0.3583], ["C", 0.5, 0.3333, 0.3583], ["C", 0.6667, 0.6667, 0.3583], ["C", 0.8333, 0.0, 0.3583], ["C", 0.6667, 0.1667, 0.3583], ["C", 0.8333, 0.5, 0.3583], ["C", 0.0, 0.8333, 0.3583], ["C", 0.0, 0.3333, 0.3583], ["H", 0.1667, 0.6667, 0.3353], ["H", 0.3333, 0.0, 0.3353], ["H", 0.1667, 0.1667, 0.3353], ["H", 0.3333, 0.5, 0.3353], ["H", 0.5, 0.8333, 0.3353], ["H", 0.5, 0.3333, 0.3353], ["H", 0.6667, 0.6667, 0.3353], ["H", 0.8333, 0.0, 0.3353], ["H", 0.6667, 0.1667, 0.3353], ["H", 0.8333, 0.5, 0.3353], ["H", 0.0, 0.8333, 0.3353], ["H", 0.0, 0.3333, 0.3353], ["Si", 0.999, 0.5031, 0.0039], ["Si", 0.1637, 0.8345, 0.0009], ["Si", 0.9988, 0.0044, 0.9997], ["Si", 0.1696, 0.3366, 0.9992], ["Si", 0.3344, 0.6718, 0.9987], ["Si", 0.3321, 0.1653, 0.0004], ["Si", 0.5022, 0.5012, 0.9985], ["Si", 0.6685, 0.8358, 0.001], ["Si", 0.4954, 0.9979, 0.9999], ["Si", 0.6683, 0.3322, 0.0], ["Si", 0.8374, 0.6768, 0.0011], ["Si", 0.828, 0.1604, 0.9989], ["C", 0.167, 0.6677, 0.014], ["C", 0.3317, 0.0003, 0.014], ["C", 0.1672, 0.17, 0.0134], ["C", 0.3347, 0.5038, 0.0117], ["C", 0.5002, 0.834, 0.0135], ["C", 0.5008, 0.3334, 0.0124], ["C", 0.6662, 0.667, 0.0132], ["C", 0.8341, 0.0017, 0.0147], ["C", 0.6648, 0.1646, 0.0129], ["C", 0.8324, 0.5036, 0.0133], ["C", 0.0024, 0.8403, 0.0145], ["C", 0.9981, 0.3326, 0.0112], ["Si", 0.1666, 0.6664, 0.0545], ["Si", 0.3328, 0.0002, 0.0542], ["Si", 0.1665, 0.1669, 0.0539], ["Si", 0.3339, 0.501, 0.0533], ["Si", 0.5, 0.8332, 0.0539], ["Si", 0.5, 0.333, 0.0535], ["Si", 0.6664, 0.6665, 0.0539], ["Si", 0.8336, 0.0002, 0.0544], ["Si", 0.6657, 0.1651, 0.0537], ["Si", 0.8332, 0.5008, 0.0543], ["Si", 0.0008, 0.8355, 0.0545], ["Si", 0.9996, 0.333, 0.0538], ["C", 0.1667, 0.5, 0.0674], ["C", 0.3333, 0.8333, 0.0674], ["C", 0.1667, 1.0, 0.0674], ["C", 0.3333, 0.3333, 0.0674], ["C", 0.5, 0.6667, 0.0674], ["C", 0.5, 0.1667, 0.0674], ["C", 0.6667, 0.5, 0.0674], ["C", 0.8333, 0.8333, 0.0674], ["C", 0.6667, 1.0, 0.0674], ["C", 0.8333, 0.3333, 0.0674], ["C", 0.0, 0.6667, 0.0674], ["C", 0.0, 0.1667, 0.0674], ["Si", 0.1667, 0.5, 0.108], ["Si", 0.3333, 0.8333, 0.108], ["Si", 0.1667, 1.0, 0.108], ["Si", 0.3333, 0.3333, 0.108], ["Si", 0.5, 0.6667, 0.108], ["Si", 0.5, 0.1667, 0.108], ["Si", 0.6667, 0.5, 0.108], ["Si", 0.8333, 0.8333, 0.108], ["Si", 0.6667, 1.0, 0.108], ["Si", 0.8333, 0.3333, 0.108], ["Si", 0.0, 0.6667, 0.108], ["Si", 0.0, 0.1667, 0.108], ["C", 0.1667, 0.6667, 0.1215], ["C", 0.3333, 0.0, 0.1215], ["C", 0.1667, 0.1667, 0.1215], ["C", 0.3333, 0.5, 0.1215], ["C", 0.5, 0.8333, 0.1215], ["C", 0.5, 0.3333, 0.1215], ["C", 0.6667, 0.6667, 0.1215], ["C", 0.8333, 0.0, 0.1215], ["C", 0.6667, 0.1667, 0.1215], ["C", 0.8333, 0.5, 0.1215], ["C", 0.0, 0.8333, 0.1215], ["C", 0.0, 0.3333, 0.1215], ["Si", 0.1667, 0.6667, 0.162], ["Si", 0.3333, 0.0, 0.162], ["Si", 0.1667, 0.1667, 0.162], ["Si", 0.3333, 0.5, 0.162], ["Si", 0.5, 0.8333, 0.162], ["Si", 0.5, 0.3333, 0.162], ["Si", 0.6667, 0.6667, 0.162], ["Si", 0.8333, 0.0, 0.162], ["Si", 0.6667, 0.1667, 0.162], ["Si", 0.8333, 0.5, 0.162], ["Si", 0.0, 0.8333, 0.162], ["Si", 0.0, 0.3333, 0.162], ["C", 1.0, 0.5, 0.1754], ["C", 0.1667, 0.8333, 0.1754], ["C", 0.0, 0.0, 0.1754], ["C", 0.1667, 0.3333, 0.1754], ["C", 0.3333, 0.6667, 0.1754], ["C", 0.3333, 0.1667, 0.1754], ["C", 0.5, 0.5, 0.1754], ["C", 0.6667, 0.8333, 0.1754], ["C", 0.5, 1.0, 0.1754], ["C", 0.6667, 0.3333, 0.1754], ["C", 0.8333, 0.6667, 0.1754], ["C", 0.8333, 0.1667, 0.1754], ["Si", 1.0, 0.5, 0.216], ["Si", 0.1667, 0.8333, 0.216], ["Si", 0.0, 0.0, 0.216], ["Si", 0.1667, 0.3333, 0.216], ["Si", 0.3333, 0.6667, 0.216], ["Si", 0.3333, 0.1667, 0.216], ["Si", 0.5, 0.5, 0.216], ["Si", 0.6667, 0.8333, 0.216], ["Si", 0.5, 1.0, 0.216], ["Si", 0.6667, 0.3333, 0.216], ["Si", 0.8333, 0.6667, 0.216], ["Si", 0.8333, 0.1667, 0.216], ["C", 0.1667, 0.6667, 0.2296], ["C", 0.3333, 0.0, 0.2296], ["C", 0.1667, 0.1667, 0.2296], ["C", 0.3333, 0.5, 0.2296], ["C", 0.5, 0.8333, 0.2296], ["C", 0.5, 0.3333, 0.2296], ["C", 0.6667, 0.6667, 0.2296], ["C", 0.8333, 0.0, 0.2296], ["C", 0.6667, 0.1667, 0.2296], ["C", 0.8333, 0.5, 0.2296], ["C", 0.0, 0.8333, 0.2296], ["C", 0.0, 0.3333, 0.2296], ["H", 0.1667, 0.6667, 0.2525], ["H", 0.3333, 0.0, 0.2525], ["H", 0.1667, 0.1667, 0.2525], ["H", 0.3333, 0.5, 0.2525], ["H", 0.5, 0.8333, 0.2525], ["H", 0.5, 0.3333, 0.2525], ["H", 0.6667, 0.6667, 0.2525], ["H", 0.8333, 0.0, 0.2525], ["H", 0.6667, 0.1667, 0.2525], ["H", 0.8333, 0.5, 0.2525], ["H", 0.0, 0.8333, 0.2525], ["H", 0.0, 0.3333, 0.2525], ["O", 0.9702, 0.3747, 0.7127], ["O", 0.5257, 0.0026, 0.6233], ["O", 0.2178, 0.4578, 0.7714], ["Si", 0.0296, 0.4097, 0.8491], ["N", 0.1411, 0.9772, 0.7992], ["O", 0.868, 0.7113, 0.9672], ["O", 0.9396, 0.5653, 0.6712], ["O", 0.3146, 0.8575, 0.9169], ["Si", 0.4314, 0.5169, 0.8451], ["O", 0.6908, 0.0364, 0.8053], ["Si", 0.5576, 0.5171, 0.9304], ["O", 0.7909, 0.9654, 0.916], ["Si", 0.3222, 0.8385, 0.9504], ["O", 0.8591, 0.334, 0.8583], ["Si", 0.5797, 0.3212, 0.658], ["O", 0.9502, 0.5408, 0.949], ["Si", 0.4049, 0.9479, 0.8878], ["O", 0.158, 0.1833, 0.9048], ["O", 0.3137, 0.1553, 0.9648], ["Si", 0.5394, 0.9372, 0.7895], ["O", 0.3037, 0.6372, 0.6237], ["N", 0.4722, 0.7644, 0.7896], ["O", 0.874, 0.5576, 0.8843], ["O", 0.0702, 0.6543, 0.7182], ["O", 0.8307, 0.6522, 0.6238], ["O", 0.3279, 0.6966, 0.964], ["Si", 0.1669, 0.0038, 0.6367], ["O", 0.2374, 0.8596, 0.7582], ["O", 0.7138, 0.5245, 0.9299], ["O", 0.8651, 0.186, 0.6722], ["O", 0.2904, 0.5024, 0.8289], ["O", 0.7968, 0.7595, 0.8815], ["Ta", 0.6269, 0.6731, 0.6484], ["Si", 0.9259, 0.7272, 0.884], ["Si", 0.7784, 0.9563, 0.8179], ["O", 0.5086, 0.6785, 0.6751], ["O", 0.1612, 0.7441, 0.8117], ["O", 0.7328, 0.9237, 0.8516], ["Si", 0.1837, 0.243, 0.87], ["O", 0.0035, 0.7822, 0.9161], ["Ta", 0.3712, 0.5121, 0.7446], ["O", 0.3445, 0.0927, 0.7259], ["O", 0.6693, 0.8228, 0.6224], ["O", 0.6888, 0.3275, 0.9658], ["Si", 0.1289, 0.8305, 0.7861], ["Si", 0.1847, 0.3966, 0.8036], ["O", 0.6288, 0.2285, 0.6781], ["Si", 0.8318, 0.7862, 0.7077], ["O", 0.4791, 0.9412, 0.7251], ["Si", 0.105, 0.0885, 0.8156], ["O", 0.3512, 0.3526, 0.7229], ["N", 0.3688, 0.349, 0.8643], ["Si", 0.1573, 0.4926, 0.6365], ["Si", 0.0318, 0.5272, 0.6948], ["O", 0.1253, 0.0993, 0.8513], ["N", 0.6439, 0.2937, 0.6268], ["Si", 0.8166, 0.9901, 0.9489], ["O", 0.1629, 0.3528, 0.6226], ["Si", 0.8412, 0.6226, 0.6584], ["Ta", 0.6495, 0.8183, 0.8855], ["O", 0.4638, 0.9774, 0.9653], ["Ta", 0.1719, 0.1735, 0.9439], ["O", 0.5969, 0.9526, 0.6734], ["Si", 0.5746, 0.6807, 0.7931], ["Si", 0.7802, 0.4238, 0.9385], ["N", 0.5433, 0.5831, 0.7627], ["O", 0.0952, 0.3286, 0.869], ["O", 0.6205, 0.3495, 0.8708], ["O", 0.5101, 0.5169, 0.6226], ["O", 0.6897, 0.8519, 0.9666], ["O", 0.0469, 0.7925, 0.8593], ["N", 0.8188, 0.7605, 0.6713], ["O", 0.4939, 0.6569, 0.8663], ["O", 0.3151, 0.8613, 0.8598], ["Si", 0.4609, 0.2826, 0.8844], ["O", 0.7233, 0.8477, 0.7173], ["O", 0.1816, 0.022, 0.6708], ["O", 0.4202, 0.2819, 0.6713], ["O", 0.108, 0.2125, 0.695], ["O", 0.9991, 0.8731, 0.721], ["O", 0.0197, 0.4972, 0.6215], ["O", 0.1639, 0.8574, 0.6237], ["O", 0.9801, 0.7113, 0.7692], ["O", 0.9441, 0.069, 0.8131], ["O", 0.5021, 0.4966, 0.9641], ["O", 0.5476, 0.5626, 0.8196], ["O", 0.7732, 0.3216, 0.9127], ["O", 0.4904, 0.0417, 0.7741], ["Si", 0.7808, 0.3871, 0.8801], ["Si", 0.9969, 0.7174, 0.947], ["N", 0.1608, 0.8196, 0.9641], ["O", 0.4547, 0.3514, 0.9167], ["O", 0.3079, 0.1431, 0.6221], ["O", 0.1108, 0.5809, 0.8569], ["O", 0.8206, 0.1347, 0.9641], ["Si", 0.3844, 0.9888, 0.7452], ["Si", 0.975, 0.7153, 0.7348], ["Si", 0.0164, 0.2928, 0.6875], ["O", 0.7403, 0.811, 0.8003], ["O", 0.1759, 0.3301, 0.9634], ["O", 0.5486, 0.9342, 0.8902], ["O", 0.0311, 0.3744, 0.8154], ["N", 0.1264, 0.4702, 0.6722], ["N", 0.9925, 0.024, 0.9615], ["Si", 0.1589, 0.7444, 0.8461], ["O", 0.5685, 0.6596, 0.9179], ["O", 0.4099, 0.1085, 0.8893], ["O", 0.8054, 0.6335, 0.7228], ["O", 0.0226, 0.0001, 0.623], ["Ta", 0.5451, 0.8302, 0.7051], ["Ta", 0.2763, 0.1835, 0.6989], ["Ta", 0.6855, 0.1292, 0.6503], ["O", 0.381, 0.6599, 0.7205], ["O", 0.8233, 0.1647, 0.6203], ["O", 0.2038, 0.2562, 0.8043], ["O", 0.6673, 0.4985, 0.6641]]}, "definitions": "The barrier for holes is the channel's valence edge less the insulator's, and that for electrons is the insulator's conduction edge less the channel's. By our own rule, the glass's valence edge passes over one filled level for every 20 anions, which in oxides usually puts it 0.2 to 0.7 eV under the highest, and with nitrogen can put it further. Its conduction edge passes over up to as many empty levels that are spread over fewer than ten atoms.", "run_times": ["r²SCAN and HSE06 on the channel's crystal (8 atoms): 8 s on 16 vCPUs (Intel Xeon).", "melt, quench and vibrations of the glass with PET-MAD, 6 runs (120 atoms): 2,368 to 2,620 s each on 4 vCPUs (AMD EPYC).", "r²SCAN relaxation of the glass in the DFT code, 6 runs (120 atoms): 159 to 442 s each on 16 vCPUs (AMD EPYC, Intel Xeon).", "levels of the glass in the DFT code, once with HSE06 and twice with dielectric-dependent PBE0, 6 runs (120 atoms): 275 to 693 s each on 16 vCPUs (AMD EPYC, Intel Xeon).", "melt and quench of the insulator on the channel with PET-MAD, 10 runs (284 atoms): 1,143 to 1,599 s each on 16 vCPUs (AMD EPYC).", "r²SCAN relaxation of the stack in the DFT code, 10 runs (380 atoms): 215 to 979 s each on 16 vCPUs (Intel Xeon)."]}